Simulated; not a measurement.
{"material": "amorphous B₀.₅Hf₀.₅O₁.₀₇N₀.₄₆ on GaN", "family": "amorphous insulators on GaN and silicon carbide", "design": {"channel": "GaN", "host": "Hf", "guest": "B", "share": 0.5, "nitrogen": 0.3}, "what": "one periodic stack of amorphous B₀.₅Hf₀.₅O₁.₀₇N₀.₄₆ and GaN(0001), with two interfaces", "formula": "Ga120Hf24B24H18N144O57", "method": "Quenched from the melt with the learned potential PET-MAD, and partly relaxed in r²SCAN with the channel's inner planes held. The barriers use this stack's line-up, HSE06 edges for the channel, and dielectric-dependent PBE0 edges for the vibrating glass. The channel is two mirrored halves, whose backs are capped with hydrogen and face each other across a gap.", "check_against_measurements": {"summary": "Barriers for holes were compared with 18 photoemission values from three groups, mostly of simple oxides on GaN. A change of insulator within one group's values was 0.63 eV off, against 1.03 eV for predicting no change, but among the metal oxides alone it was hardly better than predicting no change. Barriers for electrons failed the same check (1.6 eV off, no better than no change), and oxynitrides, the interface's own dipole and the other properties are unchecked.", "properties": {"barrier for holes": {"bar": "missed, with an error in a change of 0.63 eV, where 0.5 was allowed and predicting no change gives 1.03", "least_change_taken_as_resolved": "0.65 eV"}}, "failed": {"barrier for electrons": "an error in a change of 1.63 eV, against a bar of 0.50 and 1.60 for predicting no change"}}, "known_limit": "Against 12 measured cases on GaN and SiC, ten of this method's conduction edges were within about 0.8 eV, as often high as low. MgO's was about 3 eV too low, and that of an oxide of Al and Ti 1.5 eV too high. So a change in the barrier for electrons between insulators was no better than predicting none.", "caveats": ["By our own rule, a cell is partly crystallised if its cations' strongest Bragg peak is over half a perfect crystal's. Glassy ones have 0.15 to 0.4 of it, and some lie between.", "The hybrid's gaps of these glasses can miss those of real films by about 2 eV either way. Silica's is 9.9 eV against a measured 8.9 (Afanas'ev and Stesmans, 2000), and MgO's barriers on GaN are 2.3 eV for holes and 0.1 for electrons, against a measured 1.2 and 2.8 (Supardan and colleagues, 2019)."], "against_photoemission": "This very pair wasn't compared. In the check's HfO₂ on GaN, the barrier for holes is 0.31 eV above the median of 2 series of measurements (whose values span 1.3 eV). Nitrogen moves the valence edge, and this design may miss by another amount.", "quench_ps": 14.1, "partly_crystallised": false, "strongest_bragg_peak_of_the_cations": 0.149, "barriers_ev": {"electrons": 2.388, "holes": -0.189}, "r2scan_gap_at_one_k_point_ev": 1.222, "largest_force_left_ev_angstrom": 0.139, "structure_from_learned_potential": {"lattice_angstrom": [[9.567, 5.524, 0.0], [-9.567, 5.524, 0.0], [0.0, 0.0, 44.906]], "sites_fractional": [["Ga", 0.9938, 0.5039, 0.6288], ["Ga", 0.1654, 0.8267, 0.6243], ["Ga", 0.9882, 0.9876, 0.6256], ["Ga", 0.1687, 0.3258, 0.6276], ["Ga", 0.3233, 0.6579, 0.6236], ["Ga", 0.3256, 0.1579, 0.6228], ["Ga", 0.498, 0.4956, 0.6205], ["Ga", 0.6557, 0.8286, 0.6246], ["Ga", 0.4989, 0.9943, 0.6201], ["Ga", 0.6622, 0.329, 0.6153], ["Ga", 0.8243, 0.6574, 0.6249], ["Ga", 0.8324, 0.1669, 0.6228], ["N", 0.1581, 0.6592, 0.6097], ["N", 0.331, 0.9963, 0.6098], ["N", 0.157, 0.1569, 0.6112], ["N", 0.3279, 0.4908, 0.6104], ["N", 0.4898, 0.8238, 0.6086], ["N", 0.4929, 0.3241, 0.6086], ["N", 0.664, 0.6664, 0.6095], ["N", 0.8256, 0.9969, 0.6106], ["N", 0.6656, 0.164, 0.6086], ["N", 0.8294, 0.4949, 0.6093], ["N", 0.9955, 0.824, 0.6114], ["N", 0.0043, 0.337, 0.6141], ["Ga", 0.1654, 0.6657, 0.5669], ["Ga", 0.3322, 0.9991, 0.5662], ["Ga", 0.1644, 0.1656, 0.5672], ["Ga", 0.3315, 0.4986, 0.5667], ["Ga", 0.4988, 0.8309, 0.5659], ["Ga", 0.4977, 0.3321, 0.5649], ["Ga", 0.6674, 0.6678, 0.5664], ["Ga", 0.8325, 0.9991, 0.567], ["Ga", 0.6671, 0.1651, 0.5648], ["Ga", 0.836, 0.502, 0.5659], ["Ga", 0.9999, 0.8323, 0.5674], ["Ga", 0.0024, 0.3358, 0.5683], ["N", 0.0, 0.5, 0.5527], ["N", 0.1667, 0.8333, 0.5527], ["N", 0.0, 0.0, 0.5527], ["N", 0.1667, 0.3333, 0.5527], ["N", 0.3333, 0.6667, 0.5527], ["N", 0.3333, 0.1667, 0.5527], ["N", 0.5, 0.5, 0.5527], ["N", 0.6667, 0.8333, 0.5527], ["N", 0.5, 0.0, 0.5527], ["N", 0.6667, 0.3333, 0.5527], ["N", 0.8333, 0.6667, 0.5527], ["N", 0.8333, 0.1667, 0.5527], ["Ga", 0.0, 0.5, 0.5091], ["Ga", 0.1667, 0.8333, 0.5091], ["Ga", 0.0, 0.0, 0.5091], ["Ga", 0.1667, 0.3333, 0.5091], ["Ga", 0.3333, 0.6667, 0.5091], ["Ga", 0.3333, 0.1667, 0.5091], ["Ga", 0.5, 0.5, 0.5091], ["Ga", 0.6667, 0.8333, 0.5091], ["Ga", 0.5, 0.0, 0.5091], ["Ga", 0.6667, 0.3333, 0.5091], ["Ga", 0.8333, 0.6667, 0.5091], ["Ga", 0.8333, 0.1667, 0.5091], ["N", 0.1667, 0.6667, 0.4949], ["N", 0.3333, 1.0, 0.4949], ["N", 0.1667, 0.1667, 0.4949], ["N", 0.3333, 0.5, 0.4949], ["N", 0.5, 0.8333, 0.4949], ["N", 0.5, 0.3333, 0.4949], ["N", 0.6667, 0.6667, 0.4949], ["N", 0.8333, 1.0, 0.4949], ["N", 0.6667, 0.1667, 0.4949], ["N", 0.8333, 0.5, 0.4949], ["N", 0.0, 0.8333, 0.4949], ["N", 1.0, 0.3333, 0.4949], ["Ga", 0.1667, 0.6667, 0.4513], ["Ga", 0.3333, 1.0, 0.4513], ["Ga", 0.1667, 0.1667, 0.4513], ["Ga", 0.3333, 0.5, 0.4513], ["Ga", 0.5, 0.8333, 0.4513], ["Ga", 0.5, 0.3333, 0.4513], ["Ga", 0.6667, 0.6667, 0.4513], ["Ga", 0.8333, 1.0, 0.4513], ["Ga", 0.6667, 0.1667, 0.4513], ["Ga", 0.8333, 0.5, 0.4513], ["Ga", 0.0, 0.8333, 0.4513], ["Ga", 1.0, 0.3333, 0.4513], ["N", 0.0, 0.5, 0.437], ["N", 0.1667, 0.8333, 0.437], ["N", 0.0, 0.0, 0.437], ["N", 0.1667, 0.3333, 0.437], ["N", 0.3333, 0.6667, 0.437], ["N", 0.3333, 0.1667, 0.437], ["N", 0.5, 0.5, 0.437], ["N", 0.6667, 0.8333, 0.437], ["N", 0.5, 0.0, 0.437], ["N", 0.6667, 0.3333, 0.437], ["N", 0.8333, 0.6667, 0.437], ["N", 0.8333, 0.1667, 0.437], ["Ga", 0.0, 0.5, 0.3935], ["Ga", 0.1667, 0.8333, 0.3935], ["Ga", 0.0, 0.0, 0.3935], ["Ga", 0.1667, 0.3333, 0.3935], ["Ga", 0.3333, 0.6667, 0.3935], ["Ga", 0.3333, 0.1667, 0.3935], ["Ga", 0.5, 0.5, 0.3935], ["Ga", 0.6667, 0.8333, 0.3935], ["Ga", 0.5, 0.0, 0.3935], ["Ga", 0.6667, 0.3333, 0.3935], ["Ga", 0.8333, 0.6667, 0.3935], ["Ga", 0.8333, 0.1667, 0.3935], ["N", 0.1667, 0.6667, 0.3792], ["N", 0.3333, 1.0, 0.3792], ["N", 0.1667, 0.1667, 0.3792], ["N", 0.3333, 0.5, 0.3792], ["N", 0.5, 0.8333, 0.3792], ["N", 0.5, 0.3333, 0.3792], ["N", 0.6667, 0.6667, 0.3792], ["N", 0.8333, 1.0, 0.3792], ["N", 0.6667, 0.1667, 0.3792], ["N", 0.8333, 0.5, 0.3792], ["N", 0.0, 0.8333, 0.3792], ["N", 1.0, 0.3333, 0.3792], ["H", 0.3333, 1.0, 0.3565], ["H", 0.1667, 0.1667, 0.3565], ["H", 0.3333, 0.5, 0.3565], ["H", 0.5, 0.8333, 0.3565], ["H", 0.6667, 0.6667, 0.3565], ["H", 0.6667, 0.1667, 0.3565], ["H", 0.8333, 0.5, 0.3565], ["H", 0.0, 0.8333, 0.3565], ["H", 1.0, 0.3333, 0.3565], ["Ga", 0.002, 0.5006, 0.0011], ["Ga", 0.1773, 0.8301, 0.0008], ["Ga", 0.0049, 0.0112, 0.0017], ["Ga", 0.1681, 0.331, 0.0047], ["Ga", 0.3369, 0.6671, 0.9993], ["Ga", 0.3309, 0.1581, 0.9946], ["Ga", 0.4989, 0.4976, 0.9987], ["Ga", 0.6714, 0.836, 0.003], ["Ga", 0.5051, 0.0096, 0.0043], ["Ga", 0.6725, 0.3284, 0.995], ["Ga", 0.8403, 0.6749, 0.0017], ["Ga", 0.8334, 0.1627, 0.0009], ["N", 0.1702, 0.6629, 0.0153], ["N", 0.3322, 0.0008, 0.0157], ["N", 0.1741, 0.1673, 0.0158], ["N", 0.3369, 0.5022, 0.0147], ["N", 0.5024, 0.8366, 0.0141], ["N", 0.502, 0.329, 0.0095], ["N", 0.6669, 0.6638, 0.0141], ["N", 0.8379, 0.0009, 0.0164], ["N", 0.6771, 0.1746, 0.016], ["N", 0.8332, 0.5032, 0.013], ["N", 0.0099, 0.8409, 0.0132], ["N", 0.999, 0.3317, 0.0145], ["Ga", 0.1673, 0.6663, 0.0583], ["Ga", 0.3323, 0.0011, 0.0582], ["Ga", 0.1685, 0.166, 0.0585], ["Ga", 0.3346, 0.5012, 0.0582], ["Ga", 0.4995, 0.8335, 0.0581], ["Ga", 0.5001, 0.3314, 0.0556], ["Ga", 0.6662, 0.6652, 0.058], ["Ga", 0.8345, 0.0008, 0.0591], ["Ga", 0.669, 0.1693, 0.0585], ["Ga", 0.8323, 0.4992, 0.0572], ["Ga", 0.0022, 0.8349, 0.0578], ["Ga", 0.999, 0.3329, 0.0582], ["N", 0.0, 0.5, 0.0721], ["N", 0.1667, 0.8333, 0.0721], ["N", 0.0, 0.0, 0.0721], ["N", 0.1667, 0.3333, 0.0721], ["N", 0.3333, 0.6667, 0.0721], ["N", 0.3333, 0.1667, 0.0721], ["N", 0.5, 0.5, 0.0721], ["N", 0.6667, 0.8333, 0.0721], ["N", 0.5, 0.0, 0.0721], ["N", 0.6667, 0.3333, 0.0721], ["N", 0.8333, 0.6667, 0.0721], ["N", 0.8333, 0.1667, 0.0721], ["Ga", 0.0, 0.5, 0.1157], ["Ga", 0.1667, 0.8333, 0.1157], ["Ga", 0.0, 0.0, 0.1157], ["Ga", 0.1667, 0.3333, 0.1157], ["Ga", 0.3333, 0.6667, 0.1157], ["Ga", 0.3333, 0.1667, 0.1157], ["Ga", 0.5, 0.5, 0.1157], ["Ga", 0.6667, 0.8333, 0.1157], ["Ga", 0.5, 0.0, 0.1157], ["Ga", 0.6667, 0.3333, 0.1157], ["Ga", 0.8333, 0.6667, 0.1157], ["Ga", 0.8333, 0.1667, 0.1157], ["N", 0.1667, 0.6667, 0.1299], ["N", 0.3333, 1.0, 0.1299], ["N", 0.1667, 0.1667, 0.1299], ["N", 0.3333, 0.5, 0.1299], ["N", 0.5, 0.8333, 0.1299], ["N", 0.5, 0.3333, 0.1299], ["N", 0.6667, 0.6667, 0.1299], ["N", 0.8333, 1.0, 0.1299], ["N", 0.6667, 0.1667, 0.1299], ["N", 0.8333, 0.5, 0.1299], ["N", 0.0, 0.8333, 0.1299], ["N", 1.0, 0.3333, 0.1299], ["Ga", 0.1667, 0.6667, 0.1735], ["Ga", 0.3333, 1.0, 0.1735], ["Ga", 0.1667, 0.1667, 0.1735], ["Ga", 0.3333, 0.5, 0.1735], ["Ga", 0.5, 0.8333, 0.1735], ["Ga", 0.5, 0.3333, 0.1735], ["Ga", 0.6667, 0.6667, 0.1735], ["Ga", 0.8333, 1.0, 0.1735], ["Ga", 0.6667, 0.1667, 0.1735], ["Ga", 0.8333, 0.5, 0.1735], ["Ga", 0.0, 0.8333, 0.1735], ["Ga", 1.0, 0.3333, 0.1735], ["N", 0.0, 0.5, 0.1878], ["N", 0.1667, 0.8333, 0.1878], ["N", 0.0, 0.0, 0.1878], ["N", 0.1667, 0.3333, 0.1878], ["N", 0.3333, 0.6667, 0.1878], ["N", 0.3333, 0.1667, 0.1878], ["N", 0.5, 0.5, 0.1878], ["N", 0.6667, 0.8333, 0.1878], ["N", 0.5, 0.0, 0.1878], ["N", 0.6667, 0.3333, 0.1878], ["N", 0.8333, 0.6667, 0.1878], ["N", 0.8333, 0.1667, 0.1878], ["Ga", 0.0, 0.5, 0.2313], ["Ga", 0.1667, 0.8333, 0.2313], ["Ga", 0.0, 0.0, 0.2313], ["Ga", 0.1667, 0.3333, 0.2313], ["Ga", 0.3333, 0.6667, 0.2313], ["Ga", 0.3333, 0.1667, 0.2313], ["Ga", 0.5, 0.5, 0.2313], ["Ga", 0.6667, 0.8333, 0.2313], ["Ga", 0.5, 0.0, 0.2313], ["Ga", 0.6667, 0.3333, 0.2313], ["Ga", 0.8333, 0.6667, 0.2313], ["Ga", 0.8333, 0.1667, 0.2313], ["N", 0.1667, 0.6667, 0.2456], ["N", 0.3333, 1.0, 0.2456], ["N", 0.1667, 0.1667, 0.2456], ["N", 0.3333, 0.5, 0.2456], ["N", 0.5, 0.8333, 0.2456], ["N", 0.5, 0.3333, 0.2456], ["N", 0.6667, 0.6667, 0.2456], ["N", 0.8333, 1.0, 0.2456], ["N", 0.6667, 0.1667, 0.2456], ["N", 0.8333, 0.5, 0.2456], ["N", 0.0, 0.8333, 0.2456], ["N", 1.0, 0.3333, 0.2456], ["H", 0.3333, 1.0, 0.2683], ["H", 0.1667, 0.1667, 0.2683], ["H", 0.3333, 0.5, 0.2683], ["H", 0.5, 0.8333, 0.2683], ["H", 0.6667, 0.6667, 0.2683], ["H", 0.6667, 0.1667, 0.2683], ["H", 0.8333, 0.5, 0.2683], ["H", 0.0, 0.8333, 0.2683], ["H", 1.0, 0.3333, 0.2683], ["Hf", 0.727, 0.5438, 0.8426], ["O", 0.3919, 0.4796, 0.7964], ["B", 0.9293, 0.8165, 0.8787], ["N", 0.3274, 0.357, 0.872], ["O", 0.0283, 0.8219, 0.7678], ["Hf", 0.4339, 0.6441, 0.699], ["O", 0.6034, 0.6039, 0.7011], ["Hf", 0.3598, 0.2331, 0.8409], ["N", 0.4445, 0.8361, 0.7001], ["O", 0.6545, 0.1143, 0.8793], ["O", 0.1621, 0.3071, 0.9639], ["Hf", 0.9289, 0.9433, 0.753], ["N", 0.9753, 0.0084, 0.7994], ["O", 0.8687, 0.7526, 0.96], ["N", 0.6928, 0.8444, 0.7754], ["B", 0.5121, 0.7899, 0.8498], ["O", 0.8694, 0.7641, 0.726], ["N", 0.6129, 0.8153, 0.6662], ["N", 0.7684, 0.6048, 0.6658], ["O", 0.4583, 0.982, 0.8433], ["O", 0.559, 0.5556, 0.8593], ["N", 0.4374, 0.5564, 0.9077], ["Hf", 0.9785, 0.8118, 0.8146], ["O", 0.1548, 0.5132, 0.9049], ["B", 0.1515, 0.1838, 0.9478], ["O", 0.6726, 0.6726, 0.9269], ["O", 0.3302, 0.7076, 0.7756], ["N", 0.4429, 0.9074, 0.9354], ["Hf", 0.1393, 0.2963, 0.7225], ["O", 0.5327, 0.9989, 0.661], ["B", 0.4223, 0.2484, 0.7266], ["Hf", 0.2008, 0.7689, 0.7626], ["Hf", 0.323, 0.9705, 0.8142], ["O", 0.2319, 0.5155, 0.7126], ["O", 0.2137, 0.8313, 0.664], ["O", 0.4429, 0.141, 0.7178], ["B", 0.7531, 0.7574, 0.9496], ["O", 0.0171, 0.0493, 0.9581], ["O", 0.4847, 0.3121, 0.7516], ["Hf", 0.3762, 0.2335, 0.9123], ["O", 0.1975, 0.2846, 0.67], ["N", 0.4808, 0.1983, 0.8109], ["O", 0.8547, 0.1519, 0.8441], ["O", 0.0801, 0.5576, 0.8428], ["B", 0.5394, 0.8867, 0.6755], ["Hf", 0.739, 0.973, 0.8723], ["O", 0.224, 0.794, 0.8877], ["N", 0.3299, 0.6755, 0.9555], ["O", 0.7415, 0.8986, 0.7236], ["O", 0.3236, 0.1522, 0.6649], ["O", 0.8835, 0.5045, 0.9153], ["O", 0.8173, 0.2009, 0.6633], ["N", 0.521, 0.8266, 0.8815], ["O", 0.2244, 0.8399, 0.7195], ["N", 0.2606, 0.1336, 0.9525], ["B", 0.1163, 0.097, 0.8095], ["O", 0.9931, 0.533, 0.7929], ["O", 0.4008, 0.6882, 0.8352], ["O", 0.517, 0.7001, 0.7412], ["N", 0.9141, 0.6998, 0.8604], ["Hf", 0.5296, 0.7714, 0.925], ["N", 0.5032, 0.1412, 0.918], ["O", 0.7968, 0.1139, 0.9609], ["B", 0.4445, 0.498, 0.8779], ["Hf", 0.6386, 0.1951, 0.8377], ["Hf", 0.7796, 0.0194, 0.8022], ["Hf", 0.702, 0.3031, 0.9021], ["Hf", 0.5628, 0.1833, 0.7664], ["O", 0.5138, 0.1066, 0.9701], ["O", 0.8687, 0.8932, 0.8699], ["B", 0.0797, 0.6181, 0.8173], ["O", 0.0667, 0.0897, 0.7278], ["Hf", 0.1537, 0.6495, 0.6937], ["O", 0.0004, 0.5067, 0.9602], ["O", 0.0713, 0.2641, 0.8684], ["N", 0.6394, 0.8734, 0.8323], ["N", 0.7991, 0.6383, 0.801], ["O", 0.014, 0.8594, 0.9038], ["N", 0.927, 0.25, 0.7155], ["O", 0.898, 0.3354, 0.879], ["O", 0.6905, 0.1517, 0.7381], ["N", 0.2018, 0.8261, 0.9581], ["O", 0.772, 0.3972, 0.7701], ["B", 0.8706, 0.2301, 0.6887], ["N", 0.1844, 0.0351, 0.825], ["B", 0.9459, 0.2604, 0.8647], ["Hf", 0.4807, 0.6909, 0.7945], ["O", 0.5507, 0.4143, 0.9216], ["B", 0.2718, 0.3648, 0.7885], ["B", 0.5351, 0.5291, 0.9293], ["O", 0.2851, 0.6165, 0.6632], ["B", 0.2881, 0.2394, 0.6793], ["N", 0.184, 0.2459, 0.9158], ["B", 0.4904, 0.0553, 0.9425], ["B", 0.1839, 0.2897, 0.886], ["B", 0.3135, 0.7991, 0.9501], ["B", 0.8206, 0.1705, 0.7398], ["O", 0.9358, 0.9382, 0.6642], ["O", 0.2021, 0.3482, 0.7627], ["N", 0.1494, 0.7657, 0.8108], ["N", 0.9697, 0.5459, 0.6697], ["Hf", 0.0827, 0.9081, 0.9438], ["O", 0.4681, 0.5178, 0.9582], ["O", 0.7923, 0.3969, 0.8233], ["Hf", 0.3675, 0.9705, 0.6917], ["N", 0.7033, 0.8496, 0.9613], ["Hf", 0.787, 0.8052, 0.6894], ["Hf", 0.4169, 0.9602, 0.8881], ["Hf", 0.0623, 0.6023, 0.8847], ["B", 0.6456, 0.815, 0.7459], ["B", 0.6201, 0.546, 0.6759], ["O", 0.3332, 0.1039, 0.8755], ["O", 0.5003, 0.4655, 0.6607], ["B", 0.8481, 0.5468, 0.6829], ["O", 0.6726, 0.1254, 0.7971], ["N", 0.6205, 0.34, 0.8659], ["Hf", 0.8706, 0.6044, 0.7506], ["O", 0.7382, 0.971, 0.9178], ["O", 0.7998, 0.5026, 0.7109], ["O", 0.0483, 0.6104, 0.7362], ["O", 0.2136, 0.248, 0.8083], ["O", 0.334, 0.2827, 0.709], ["B", 0.8811, 0.465, 0.945], ["Hf", 0.255, 0.4783, 0.9352], ["B", 0.8494, 0.4375, 0.7958], ["O", 0.8725, 0.1221, 0.7614], ["O", 0.3719, 0.979, 0.771], ["O", 0.7469, 0.3679, 0.9546], ["B", 0.7618, 0.9921, 0.9481]]}, "structure_after_r2scan": {"lattice_angstrom": [[9.567, 5.524, 0.0], [-9.567, 5.524, 0.0], [0.0, 0.0, 44.906]], "sites_fractional": [["Ga", 0.9959, 0.5086, 0.63], ["Ga", 0.1657, 0.8294, 0.6249], ["Ga", 0.9882, 0.9897, 0.6261], ["Ga", 0.1682, 0.3283, 0.628], ["Ga", 0.3224, 0.6583, 0.6239], ["Ga", 0.3253, 0.1604, 0.6234], ["Ga", 0.4979, 0.4987, 0.6213], ["Ga", 0.6545, 0.8303, 0.6256], ["Ga", 0.4982, 0.9956, 0.6211], ["Ga", 0.6633, 0.3306, 0.6167], ["Ga", 0.8242, 0.659, 0.6254], ["Ga", 0.8322, 0.17, 0.6237], ["N", 0.1588, 0.6624, 0.6097], ["N", 0.3319, 0.9994, 0.6099], ["N", 0.157, 0.1586, 0.6112], ["N", 0.328, 0.4917, 0.6101], ["N", 0.4894, 0.8257, 0.6088], ["N", 0.4939, 0.327, 0.6094], ["N", 0.664, 0.6688, 0.6097], ["N", 0.8252, 0.9997, 0.6111], ["N", 0.6649, 0.1649, 0.6086], ["N", 0.8299, 0.4963, 0.6096], ["N", 0.9954, 0.826, 0.6115], ["N", 0.0042, 0.3392, 0.6139], ["Ga", 0.1653, 0.666, 0.5672], ["Ga", 0.3324, 0.9994, 0.5666], ["Ga", 0.1642, 0.1658, 0.5675], ["Ga", 0.3315, 0.4987, 0.567], ["Ga", 0.4987, 0.8312, 0.5663], ["Ga", 0.4979, 0.3323, 0.5656], ["Ga", 0.6675, 0.6683, 0.5668], ["Ga", 0.8323, 0.9996, 0.5675], ["Ga", 0.6669, 0.1653, 0.5653], ["Ga", 0.836, 0.502, 0.5664], ["Ga", 0.9998, 0.8325, 0.5678], ["Ga", 0.0026, 0.3363, 0.5688], ["N", 0.0, 0.5, 0.5527], ["N", 0.1667, 0.8333, 0.5527], ["N", 0.0, 0.0, 0.5527], ["N", 0.1667, 0.3333, 0.5527], ["N", 0.3333, 0.6667, 0.5527], ["N", 0.3333, 0.1667, 0.5527], ["N", 0.5, 0.5, 0.5527], ["N", 0.6667, 0.8333, 0.5527], ["N", 0.5, 0.0, 0.5527], ["N", 0.6667, 0.3333, 0.5527], ["N", 0.8333, 0.6667, 0.5527], ["N", 0.8333, 0.1667, 0.5527], ["Ga", 0.0, 0.5, 0.5091], ["Ga", 0.1667, 0.8333, 0.5091], ["Ga", 0.0, 0.0, 0.5091], ["Ga", 0.1667, 0.3333, 0.5091], ["Ga", 0.3333, 0.6667, 0.5091], ["Ga", 0.3333, 0.1667, 0.5091], ["Ga", 0.5, 0.5, 0.5091], ["Ga", 0.6667, 0.8333, 0.5091], ["Ga", 0.5, 0.0, 0.5091], ["Ga", 0.6667, 0.3333, 0.5091], ["Ga", 0.8333, 0.6667, 0.5091], ["Ga", 0.8333, 0.1667, 0.5091], ["N", 0.1667, 0.6667, 0.4949], ["N", 0.3333, 1.0, 0.4949], ["N", 0.1667, 0.1667, 0.4949], ["N", 0.3333, 0.5, 0.4949], ["N", 0.5, 0.8333, 0.4949], ["N", 0.5, 0.3333, 0.4949], ["N", 0.6667, 0.6667, 0.4949], ["N", 0.8333, 1.0, 0.4949], ["N", 0.6667, 0.1667, 0.4949], ["N", 0.8333, 0.5, 0.4949], ["N", 0.0, 0.8333, 0.4949], ["N", 1.0, 0.3333, 0.4949], ["Ga", 0.1667, 0.6667, 0.4513], ["Ga", 0.3333, 1.0, 0.4513], ["Ga", 0.1667, 0.1667, 0.4513], ["Ga", 0.3333, 0.5, 0.4513], ["Ga", 0.5, 0.8333, 0.4513], ["Ga", 0.5, 0.3333, 0.4513], ["Ga", 0.6667, 0.6667, 0.4513], ["Ga", 0.8333, 1.0, 0.4513], ["Ga", 0.6667, 0.1667, 0.4513], ["Ga", 0.8333, 0.5, 0.4513], ["Ga", 0.0, 0.8333, 0.4513], ["Ga", 1.0, 0.3333, 0.4513], ["N", 0.0, 0.5, 0.437], ["N", 0.1667, 0.8333, 0.437], ["N", 0.0, 0.0, 0.437], ["N", 0.1667, 0.3333, 0.437], ["N", 0.3333, 0.6667, 0.437], ["N", 0.3333, 0.1667, 0.437], ["N", 0.5, 0.5, 0.437], ["N", 0.6667, 0.8333, 0.437], ["N", 0.5, 0.0, 0.437], ["N", 0.6667, 0.3333, 0.437], ["N", 0.8333, 0.6667, 0.437], ["N", 0.8333, 0.1667, 0.437], ["Ga", 0.0, 0.5, 0.3935], ["Ga", 0.1667, 0.8333, 0.3935], ["Ga", 0.0, 0.0, 0.3935], ["Ga", 0.1667, 0.3333, 0.3935], ["Ga", 0.3333, 0.6667, 0.3935], ["Ga", 0.3333, 0.1667, 0.3935], ["Ga", 0.5, 0.5, 0.3935], ["Ga", 0.6667, 0.8333, 0.3935], ["Ga", 0.5, 0.0, 0.3935], ["Ga", 0.6667, 0.3333, 0.3935], ["Ga", 0.8333, 0.6667, 0.3935], ["Ga", 0.8333, 0.1667, 0.3935], ["N", 0.1667, 0.6667, 0.3792], ["N", 0.3333, 1.0, 0.3792], ["N", 0.1667, 0.1667, 0.3792], ["N", 0.3333, 0.5, 0.3792], ["N", 0.5, 0.8333, 0.3792], ["N", 0.5, 0.3333, 0.3792], ["N", 0.6667, 0.6667, 0.3792], ["N", 0.8333, 1.0, 0.3792], ["N", 0.6667, 0.1667, 0.3792], ["N", 0.8333, 0.5, 0.3792], ["N", 0.0, 0.8333, 0.3792], ["N", 1.0, 0.3333, 0.3792], ["H", 0.3333, 1.0, 0.3565], ["H", 0.1667, 0.1667, 0.3565], ["H", 0.3333, 0.5, 0.3565], ["H", 0.5, 0.8333, 0.3565], ["H", 0.6667, 0.6667, 0.3565], ["H", 0.6667, 0.1667, 0.3565], ["H", 0.8333, 0.5, 0.3565], ["H", 0.0, 0.8333, 0.3565], ["H", 1.0, 0.3333, 0.3565], ["Ga", 0.0036, 0.5013, 0.0014], ["Ga", 0.1775, 0.832, 0.0007], ["Ga", 0.0064, 0.0133, 0.0015], ["Ga", 0.1698, 0.3325, 0.0046], ["Ga", 0.3373, 0.6685, 0.999], ["Ga", 0.3334, 0.1601, 0.9939], ["Ga", 0.5006, 0.5009, 0.9989], ["Ga", 0.6728, 0.8386, 0.0026], ["Ga", 0.506, 0.012, 0.0041], ["Ga", 0.674, 0.33, 0.9948], ["Ga", 0.8416, 0.6773, 0.0014], ["Ga", 0.8346, 0.1642, 0.0005], ["N", 0.171, 0.6648, 0.0154], ["N", 0.3334, 0.0026, 0.0158], ["N", 0.1761, 0.1692, 0.0158], ["N", 0.3377, 0.5043, 0.0149], ["N", 0.5037, 0.839, 0.0139], ["N", 0.5041, 0.332, 0.0096], ["N", 0.6691, 0.6671, 0.0143], ["N", 0.8393, 0.0031, 0.0164], ["N", 0.6787, 0.1763, 0.016], ["N", 0.8353, 0.5055, 0.013], ["N", 0.0108, 0.8426, 0.0136], ["N", 0.0001, 0.3323, 0.0147], ["Ga", 0.1675, 0.6666, 0.0581], ["Ga", 0.3322, 0.0013, 0.0581], ["Ga", 0.1688, 0.1662, 0.0582], ["Ga", 0.3345, 0.5015, 0.058], ["Ga", 0.4997, 0.8338, 0.0578], ["Ga", 0.5001, 0.3315, 0.0553], ["Ga", 0.6665, 0.6658, 0.0578], ["Ga", 0.8346, 0.0011, 0.0588], ["Ga", 0.6693, 0.1695, 0.0583], ["Ga", 0.8323, 0.4997, 0.0569], ["Ga", 0.0023, 0.8353, 0.0576], ["Ga", 0.999, 0.3327, 0.058], ["N", 0.0, 0.5, 0.0721], ["N", 0.1667, 0.8333, 0.0721], ["N", 0.0, 0.0, 0.0721], ["N", 0.1667, 0.3333, 0.0721], ["N", 0.3333, 0.6667, 0.0721], ["N", 0.3333, 0.1667, 0.0721], ["N", 0.5, 0.5, 0.0721], ["N", 0.6667, 0.8333, 0.0721], ["N", 0.5, 0.0, 0.0721], ["N", 0.6667, 0.3333, 0.0721], ["N", 0.8333, 0.6667, 0.0721], ["N", 0.8333, 0.1667, 0.0721], ["Ga", 0.0, 0.5, 0.1157], ["Ga", 0.1667, 0.8333, 0.1157], ["Ga", 0.0, 0.0, 0.1157], ["Ga", 0.1667, 0.3333, 0.1157], ["Ga", 0.3333, 0.6667, 0.1157], ["Ga", 0.3333, 0.1667, 0.1157], ["Ga", 0.5, 0.5, 0.1157], ["Ga", 0.6667, 0.8333, 0.1157], ["Ga", 0.5, 0.0, 0.1157], ["Ga", 0.6667, 0.3333, 0.1157], ["Ga", 0.8333, 0.6667, 0.1157], ["Ga", 0.8333, 0.1667, 0.1157], ["N", 0.1667, 0.6667, 0.1299], ["N", 0.3333, 1.0, 0.1299], ["N", 0.1667, 0.1667, 0.1299], ["N", 0.3333, 0.5, 0.1299], ["N", 0.5, 0.8333, 0.1299], ["N", 0.5, 0.3333, 0.1299], ["N", 0.6667, 0.6667, 0.1299], ["N", 0.8333, 1.0, 0.1299], ["N", 0.6667, 0.1667, 0.1299], ["N", 0.8333, 0.5, 0.1299], ["N", 0.0, 0.8333, 0.1299], ["N", 1.0, 0.3333, 0.1299], ["Ga", 0.1667, 0.6667, 0.1735], ["Ga", 0.3333, 1.0, 0.1735], ["Ga", 0.1667, 0.1667, 0.1735], ["Ga", 0.3333, 0.5, 0.1735], ["Ga", 0.5, 0.8333, 0.1735], ["Ga", 0.5, 0.3333, 0.1735], ["Ga", 0.6667, 0.6667, 0.1735], ["Ga", 0.8333, 1.0, 0.1735], ["Ga", 0.6667, 0.1667, 0.1735], ["Ga", 0.8333, 0.5, 0.1735], ["Ga", 0.0, 0.8333, 0.1735], ["Ga", 1.0, 0.3333, 0.1735], ["N", 0.0, 0.5, 0.1878], ["N", 0.1667, 0.8333, 0.1878], ["N", 0.0, 0.0, 0.1878], ["N", 0.1667, 0.3333, 0.1878], ["N", 0.3333, 0.6667, 0.1878], ["N", 0.3333, 0.1667, 0.1878], ["N", 0.5, 0.5, 0.1878], ["N", 0.6667, 0.8333, 0.1878], ["N", 0.5, 0.0, 0.1878], ["N", 0.6667, 0.3333, 0.1878], ["N", 0.8333, 0.6667, 0.1878], ["N", 0.8333, 0.1667, 0.1878], ["Ga", 0.0, 0.5, 0.2313], ["Ga", 0.1667, 0.8333, 0.2313], ["Ga", 0.0, 0.0, 0.2313], ["Ga", 0.1667, 0.3333, 0.2313], ["Ga", 0.3333, 0.6667, 0.2313], ["Ga", 0.3333, 0.1667, 0.2313], ["Ga", 0.5, 0.5, 0.2313], ["Ga", 0.6667, 0.8333, 0.2313], ["Ga", 0.5, 0.0, 0.2313], ["Ga", 0.6667, 0.3333, 0.2313], ["Ga", 0.8333, 0.6667, 0.2313], ["Ga", 0.8333, 0.1667, 0.2313], ["N", 0.1667, 0.6667, 0.2456], ["N", 0.3333, 1.0, 0.2456], ["N", 0.1667, 0.1667, 0.2456], ["N", 0.3333, 0.5, 0.2456], ["N", 0.5, 0.8333, 0.2456], ["N", 0.5, 0.3333, 0.2456], ["N", 0.6667, 0.6667, 0.2456], ["N", 0.8333, 1.0, 0.2456], ["N", 0.6667, 0.1667, 0.2456], ["N", 0.8333, 0.5, 0.2456], ["N", 0.0, 0.8333, 0.2456], ["N", 1.0, 0.3333, 0.2456], ["H", 0.3333, 1.0, 0.2683], ["H", 0.1667, 0.1667, 0.2683], ["H", 0.3333, 0.5, 0.2683], ["H", 0.5, 0.8333, 0.2683], ["H", 0.6667, 0.6667, 0.2683], ["H", 0.6667, 0.1667, 0.2683], ["H", 0.8333, 0.5, 0.2683], ["H", 0.0, 0.8333, 0.2683], ["H", 1.0, 0.3333, 0.2683], ["Hf", 0.7279, 0.5507, 0.8444], ["O", 0.3818, 0.4879, 0.7959], ["B", 0.9321, 0.8238, 0.8779], ["N", 0.3273, 0.365, 0.8727], ["O", 0.0242, 0.8309, 0.769], ["Hf", 0.4321, 0.6416, 0.699], ["O", 0.6094, 0.6091, 0.7025], ["Hf", 0.35, 0.2443, 0.8393], ["N", 0.4283, 0.8288, 0.6987], ["O", 0.6584, 0.1194, 0.8799], ["O", 0.1656, 0.3125, 0.964], ["Hf", 0.9233, 0.9525, 0.7536], ["N", 0.968, 0.0181, 0.7993], ["O", 0.8689, 0.7555, 0.9605], ["N", 0.686, 0.8529, 0.7752], ["B", 0.5121, 0.7965, 0.8502], ["O", 0.8698, 0.7738, 0.7265], ["N", 0.6094, 0.8158, 0.6669], ["N", 0.7684, 0.6067, 0.666], ["O", 0.4621, 0.9907, 0.8433], ["O", 0.56, 0.562, 0.8607], ["N", 0.4364, 0.5618, 0.9087], ["Hf", 0.9725, 0.8252, 0.8164], ["O", 0.1567, 0.5236, 0.9043], ["B", 0.1567, 0.1908, 0.9478], ["O", 0.6736, 0.6768, 0.927], ["O", 0.3325, 0.7264, 0.7766], ["N", 0.4441, 0.9113, 0.936], ["Hf", 0.1308, 0.3021, 0.7231], ["O", 0.532, 0.0022, 0.6617], ["B", 0.4141, 0.2545, 0.7273], ["Hf", 0.2033, 0.7886, 0.7638], ["Hf", 0.3191, 0.9812, 0.8166], ["O", 0.2319, 0.5212, 0.7128], ["O", 0.2139, 0.8408, 0.6642], ["O", 0.4418, 0.1529, 0.7178], ["B", 0.755, 0.762, 0.9494], ["O", 0.018, 0.0511, 0.9591], ["O", 0.4675, 0.3154, 0.7531], ["Hf", 0.3807, 0.2398, 0.9112], ["O", 0.1929, 0.2878, 0.6694], ["N", 0.4827, 0.2139, 0.8127], ["O", 0.8566, 0.1599, 0.8437], ["O", 0.0791, 0.5661, 0.8418], ["B", 0.531, 0.8838, 0.6757], ["Hf", 0.7428, 0.9802, 0.8718], ["O", 0.2242, 0.8045, 0.8884], ["N", 0.3276, 0.6794, 0.9561], ["O", 0.7376, 0.9049, 0.7231], ["O", 0.322, 0.1586, 0.6653], ["O", 0.892, 0.5117, 0.9163], ["O", 0.8143, 0.2213, 0.6628], ["N", 0.5258, 0.8338, 0.882], ["O", 0.2282, 0.8585, 0.7202], ["N", 0.2628, 0.1386, 0.9525], ["B", 0.1082, 0.1067, 0.8092], ["O", 0.9867, 0.55, 0.7925], ["O", 0.4002, 0.6932, 0.8361], ["O", 0.5131, 0.7064, 0.7403], ["N", 0.9194, 0.7038, 0.862], ["Hf", 0.532, 0.7758, 0.925], ["N", 0.5024, 0.1444, 0.918], ["O", 0.7999, 0.1188, 0.9605], ["B", 0.4442, 0.505, 0.8788], ["Hf", 0.6384, 0.2059, 0.8389], ["Hf", 0.7744, 0.0305, 0.802], ["Hf", 0.7109, 0.3063, 0.9033], ["Hf", 0.5584, 0.196, 0.768], ["O", 0.5132, 0.1107, 0.9704], ["O", 0.8767, 0.8995, 0.8651], ["B", 0.077, 0.6317, 0.8172], ["O", 0.0625, 0.0982, 0.7282], ["Hf", 0.1626, 0.663, 0.6951], ["O", 0.0071, 0.5016, 0.9607], ["O", 0.0705, 0.2658, 0.869], ["N", 0.6378, 0.8839, 0.8323], ["N", 0.7975, 0.6503, 0.8035], ["O", 0.0092, 0.8731, 0.9039], ["N", 0.9205, 0.2606, 0.7154], ["O", 0.9019, 0.3416, 0.8791], ["O", 0.6847, 0.1642, 0.7384], ["N", 0.202, 0.832, 0.9583], ["O", 0.7644, 0.4112, 0.7708], ["B", 0.8655, 0.2465, 0.6887], ["N", 0.1786, 0.0477, 0.8249], ["B", 0.9483, 0.2665, 0.8643], ["Hf", 0.4779, 0.7005, 0.795], ["O", 0.5442, 0.4172, 0.9245], ["B", 0.2602, 0.3741, 0.7884], ["B", 0.5325, 0.5351, 0.9305], ["O", 0.2797, 0.6119, 0.6626], ["B", 0.283, 0.2439, 0.6796], ["N", 0.1839, 0.2473, 0.916], ["B", 0.4895, 0.0593, 0.9425], ["B", 0.1842, 0.2942, 0.8867], ["B", 0.3128, 0.8034, 0.95], ["B", 0.8131, 0.179, 0.7396], ["O", 0.9359, 0.943, 0.6645], ["O", 0.1866, 0.3567, 0.7631], ["N", 0.1491, 0.78, 0.8119], ["N", 0.9764, 0.5562, 0.6702], ["Hf", 0.084, 0.9141, 0.9432], ["O", 0.4728, 0.5348, 0.9597], ["O", 0.791, 0.4075, 0.824], ["Hf", 0.3669, 0.9815, 0.692], ["N", 0.7075, 0.8561, 0.9611], ["Hf", 0.7877, 0.8114, 0.6904], ["Hf", 0.4209, 0.9665, 0.888], ["Hf", 0.0631, 0.6119, 0.8838], ["B", 0.6411, 0.8225, 0.7456], ["B", 0.6225, 0.5529, 0.6767], ["O", 0.3412, 0.115, 0.873], ["O", 0.4991, 0.4794, 0.6617], ["B", 0.8535, 0.5552, 0.6834], ["O", 0.6741, 0.1426, 0.7976], ["N", 0.6335, 0.3527, 0.8691], ["Hf", 0.8768, 0.6169, 0.7512], ["O", 0.753, 0.9775, 0.917], ["O", 0.8083, 0.5144, 0.7115], ["O", 0.057, 0.6268, 0.7364], ["O", 0.2028, 0.2585, 0.8083], ["O", 0.3265, 0.2887, 0.7091], ["B", 0.889, 0.4673, 0.9454], ["Hf", 0.2509, 0.485, 0.9349], ["B", 0.8435, 0.4521, 0.7964], ["O", 0.8645, 0.127, 0.7605], ["O", 0.3692, 0.9952, 0.773], ["O", 0.7536, 0.3713, 0.9551], ["B", 0.7687, 0.9977, 0.9474]]}, "definitions": "The barrier for holes is the channel's valence edge less the insulator's, and that for electrons is the insulator's conduction edge less the channel's. By our own rule, the glass's valence edge passes over one filled level for every 20 anions, which in oxides usually puts it 0.2 to 0.7 eV under the highest, and with nitrogen can put it further. Its conduction edge passes over up to as many empty levels that are spread over fewer than ten atoms.", "run_times": ["r²SCAN and HSE06 on the channel's crystal (4 atoms): 11 s on 16 vCPUs (Intel Xeon).", "melt, quench and vibrations of the glass with PET-MAD, 6 runs (116 atoms): 1,076 to 1,955 s each on 4 vCPUs (Intel Xeon).", "r²SCAN relaxation of the glass in the DFT code, 6 runs (116 atoms): 226 to 968 s each on 16 vCPUs (AMD EPYC, Intel Xeon).", "levels of the glass in the DFT code, once with HSE06 and twice with dielectric-dependent PBE0, 6 runs (116 atoms): 600 to 938 s each on 16 vCPUs (Intel Xeon).", "melt and quench of the insulator on the channel with PET-MAD, 10 runs (297 atoms): 911 to 1,652 s each on 16 vCPUs (Intel Xeon).", "r²SCAN relaxation of the stack in the DFT code, 10 runs (387 atoms): 538 to 1,316 s each on 16 vCPUs (AMD EPYC, Intel Xeon)."]}